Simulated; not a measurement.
{"formula": "YH2", "space_group": "Fm-3m", "property": "Bader charges", "method": {"name": "r²SCAN, with Bader's analysis of the density", "program": "our DFT code", "known_error": "In our tests on over 100 crystals, our DFT code's and VASP's mean charges of an element differed by 0.01 e in the median, and by about 0.3 e at most, in perchlorates, where our DFT code's match a calculation with all the electrons."}, "notes": ["A Bader charge is not an oxidation state: in a salt it's usually smaller, and in an alloy it also counts how the atoms share the space.", "Our own script averages the atoms' charges, and gives any maximum of the density on a bond between two like atoms of a non-metal or metalloid to those atoms.", "Electrons between the atoms, as in an electride, count as an atom's unless the density has a maximum there."], "values": {"mean_charges_e": {"Y": 1.74, "H": -0.87}, "mean_basin_volumes_Å3": {"Y": 15.8, "H": 9.7}}, "structure": {"cell": {"a": 5.201}, "sites": [["Y", "4a", 0, 0, 0], ["H", "8c", 0.25, 0.25, 0.25]], "relaxed_in": "r²SCAN", "starting_structure": "a measured one from the Crystallography Open Database"}, "ground_state": {"method": "r²SCAN", "program": "our DFT code", "energy_above_hull_meV_per_atom": 0, "magnetic_order": "none"}, "run_times": {"this_property": ["Our DFT code, r²SCAN single point with Bader charges (3 atoms, 18×18×18 k-mesh): 2 s on 4 vCPUs (AMD EPYC)."]}}